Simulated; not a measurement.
{"material": "I4/mmm Mn₂Au(001) on Fm-3m Co₂MnSi(110)", "family": "joints between two conductors", "design": {"substrate": "Co2MnSi", "film": "Mn2Au", "fit": 1}, "method": "One abrupt interface between two stoichiometric slabs in vacuum, at 0 K, with the film strained to the substrate. Indices are on the axes of each space group's standard setting. Each crystal was relaxed beforehand in r²SCAN+rVV10 in VASP. The learned potential PET-MAD ranked its faces and endings, and with D3 chose the arrangement, and but for magnetic metals and some other magnets set the film's thinning and inner displacements and each slab's far face, which DFT holds as they are. r²SCAN+rVV10 in our DFT code (PAW, 480 eV, dipole correction) relaxed up to 6 Å on each side of the interface, and the same atoms of each slab alone, for up to three pairs of endings. The values are those of the pair with the highest work of separation less the cost of its two cuts, which is the potential's less what the bare slabs gain in DFT.", "check_against_measurements": {"summary": "The works were compared with published values for 30 pairs. The 6 pairs of solid elements, whose values rest on estimated surface energies, were 0.27 J/m² off (root mean square), but the 24 of a metal on a carbide, nitride or boride, mostly measured as liquid drops and then raised by 28% (the median by which the solid metals' calculated surface energies exceed their liquids' measured surface tensions), were 1.3 J/m² too high on average, and their differences hardly beat predicting none (1.15 against 1.26 J/m²). The work functions of 41 faces, nearly all of elements, were 0.31 eV off, and 0.11 eV too low on average. Works between other compounds, and the distance, are unchecked. About a fifth of the library was added after this comparison: most of its magnets, ordered alloys and semimetals, every crystal of over 24 atoms, and those with Pr, Nd or a noble gas.", "properties": {"work of separation": {"bar": "missed, with an error in a change of 1.18 J/m², against a bar of 0.45 and 1.44 for predicting no change", "least_change_taken_as_resolved": "1.45 J/m²"}, "contact potential": {"bar": "missed, with an error in a change of 0.41 eV, against a bar of 0.30 and 0.82 for predicting no change", "least_change_taken_as_resolved": "0.45 eV"}}}, "warnings": ["r²SCAN often makes a magnetic metal's moments too large, as it may Mn₂Au's.", "Only one relative direction of the two magnets' spins was tried.", "Nothing tests how far the two crystals would react in time, or whether this interface could be grown. Other faces, endings or oxygen contents can give very different values."], "substrate": {"formula": "Co2MnSi", "space_group": "Fm-3m", "lattice_lengths_A": [5.573, 5.573, 5.573], "face": "(110)", "cells_in_the_ending": 1, "outer_planes_before_relaxing": "Co₂MnSi, Co₂MnSi at 2.0 Å", "on_the_relaxed_bare_face": "each element's outermost atom lies at a depth of 0.0 Å for Mn, 0.1 Å for Co and 0.2 Å for Si", "bare_work_function_eV": 4.79}, "film": {"formula": "Mn2Au", "space_group": "I4/mmm", "lattice_lengths_A": [3.306, 3.306, 8.453], "face": "(001)", "cells_in_the_ending": 1, "outer_planes_before_relaxing": "Mn, Mn at 1.4 Å, Au at 2.8 Å", "on_the_relaxed_bare_face": "each element's outermost atom lies at a depth of 0.0 Å for Mn and 2.8 Å for Au", "space_group_note": "The group is that without the spins. The cell was relaxed in a magnetic order of lower symmetry.", "note": "The lattice lengths are the unstrained crystal's, and the bare levels the strained film's.", "bare_work_function_eV": 3.95}, "fit": "6 cells of Mn₂Au(001) on 3 of Co₂MnSi(110), with [010] along [1-1-2], in 65.9 Å² and 126 atoms; the film is strained by +3.2% and −2.7% in the plane and −0.3% along its normal", "values": {"work_of_separation_J_per_m2": 3.0, "shortest_distance_across_A": 2.31, "contact_potential_eV": -0.85}, "standard_errors": {}, "definitions": {"work_of_separation_J_per_m2": "The energy to part the interface into two relaxed slabs, with the film still strained.", "shortest_distance_across_A": "The shortest distance between an atom of the substrate and one of the film.", "contact_potential_eV": "The film's work function less the substrate's, on the bare faces that join."}, "search": ["the learned potential PET-MAD, with D3's dispersion, relaxed 32 placings of 2 pairs of endings, and has a work of separation of 4.64 J/m² for this one", "Co₂MnSi ends, before relaxing and in one cell of its face, in Co₂MnSi, Co₂MnSi at 2.0 Å", "Mn₂Au ends, before relaxing and in one cell of its face, in Mn, Mn at 1.4 Å, Au at 2.8 Å", "the potential has no spin, and was given Ni in place of Co and V in place of Mn", "in the search, ferromagnetic Co₂MnSi kept its bulk's structure throughout", "in the search, magnetic Mn₂Au kept its bulk's structure throughout"], "other_endings": [], "bonding": "shortest distance across 2.31 Å (Mn–Co, the film's atom first); contacts within 1.17 times their covalent radii and 0.7 Å of both atoms' shortest: Mn–Co 12.1 per nm² at 2.31–2.55 Å, Mn–Mn 6.1 per nm² at 2.43–2.71 Å, Mn–Si 12.1 per nm² at 2.63–2.88 Å", "magnetism": ["bulk Mn₂Au is antiferromagnetic, with 4.0 µB on Mn, which came lowest from 8 collinear starts in VASP's r²SCAN before it was relaxed, by 216 meV for each magnetic atom; longer and non-collinear orders weren't tried, and the real crystal's may differ", "in our DFT code's spheres, which differ from VASP's, its magnetic atoms nearest the interface have 3.5 to 3.6 µB on Mn, against 4.2 µB on Mn at the bare face; inside the slab they have 4.0 µB on Mn", "Mn₂Au's cells are counted as magnetic ones, and its slab's moments needn't cancel", "with spins started as in the bulk, the joined cell has 92.7 µB, and its parts 96.4"], "moments_of_the_structures_atoms_bohr_magnetons": [1.33, 1.33, 3.43, -0.09, 1.11, 1.1, 3.04, -0.07, 1.1, 1.1, 3.09, -0.06, 1.1, 1.1, 3.06, -0.06, 1.18, 1.18, 3.07, -0.06, 1.42, 1.26, 3.2, -0.05, 1.33, 1.33, 3.43, -0.09, 1.1, 1.11, 3.04, -0.07, 1.09, 1.09, 3.09, -0.07, 1.1, 1.1, 3.06, -0.06, 1.12, 1.16, 3.07, -0.06, 1.25, 1.45, 3.2, -0.07, 1.33, 1.33, 3.43, -0.09, 1.1, 1.1, 3.04, -0.07, 1.09, 1.09, 3.07, -0.06, 1.1, 1.1, 3.05, -0.06, 1.16, 1.12, 3.01, -0.06, 1.18, 1.23, 3.44, -0.07, -0.08, -4.08, 3.97, -0.01, -3.96, 3.99, 0.02, -4.09, 3.54, -0.08, -4.08, 3.97, -0.01, -3.97, 3.99, 0.02, -3.95, 3.52, -0.08, -4.08, 3.97, -0.01, -3.98, 3.91, 0.02, -3.96, 3.46, -0.08, -4.08, 3.97, -0.0, -3.98, 3.96, 0.01, -3.6, 3.46, -0.08, -4.08, 3.97, -0.01, -3.97, 3.96, 0.02, -3.88, 3.51, -0.08, -4.08, 3.97, -0.01, -3.96, 3.99, 0.02, -3.89, 3.55], "structure": {"cell_A": [[3.941, 5.573, 0.0], [-7.881, 5.573, 0.0], [0.0, 0.0, 36.0]], "symbols": "Co Co Mn Si Co Co Mn Si Co Co Mn Si Co Co Mn Si Co Co Mn Si Co Co Mn Si Co Co Mn Si Co Co Mn Si Co Co Mn Si Co Co Mn Si Co Co Mn Si Co Co Mn Si Co Co Mn Si Co Co Mn Si Co Co Mn Si Co Co Mn Si Co Co Mn Si Co Co Mn Si Au Mn Mn Au Mn Mn Au Mn Mn Au Mn Mn Au Mn Mn Au Mn Mn Au Mn Mn Au Mn Mn Au Mn Mn Au Mn Mn Au Mn Mn Au Mn Mn Au Mn Mn Au Mn Mn Au Mn Mn Au Mn Mn Au Mn Mn Au Mn Mn", "substrate_atoms": 72, "positions_from_the_learned_potential_A": [[-3.94, 9.75, 6.52], [-3.94, 6.97, 6.52], [-1.97, 8.36, 6.52], [-1.97, 5.57, 6.52], [-1.97, 6.97, 8.49], [-1.97, 9.75, 8.49], [-3.94, 5.57, 8.49], [-3.94, 8.36, 8.49], [-3.94, 9.75, 10.46], [-3.94, 6.97, 10.46], [-1.97, 8.36, 10.46], [-1.97, 5.57, 10.46], [-1.97, 6.97, 12.43], [-1.97, 9.75, 12.43], [-3.94, 5.57, 12.43], [-3.94, 8.36, 12.43], [-3.94, 9.75, 14.4], [-3.94, 6.97, 14.4], [-1.97, 8.36, 14.4], [-1.97, 5.57, 14.4], [-1.97, 6.97, 16.37], [-1.97, 9.75, 16.37], [-3.94, 5.57, 16.37], [-3.94, 8.36, 16.37], [-0.0, 4.18, 6.52], [-0.0, 1.39, 6.52], [1.97, 2.79, 6.52], [-5.91, 5.57, 6.52], [-5.91, 6.97, 8.49], [1.97, 4.18, 8.49], [-0.0, 0.0, 8.49], [-0.0, 2.79, 8.49], [-0.0, 4.18, 10.46], [-0.0, 1.39, 10.46], [1.97, 2.79, 10.46], [-5.91, 5.57, 10.46], [-5.91, 6.97, 12.43], [1.97, 4.18, 12.43], [-0.0, 0.0, 12.43], [-0.0, 2.79, 12.43], [0.0, 4.18, 14.4], [-0.0, 1.39, 14.4], [1.97, 2.79, 14.4], [-5.91, 5.57, 14.4], [-5.91, 6.97, 16.37], [1.97, 4.18, 16.37], [0.0, 0.0, 16.37], [-0.0, 2.79, 16.37], [-3.94, 4.18, 6.52], [-0.0, 6.97, 6.52], [-1.97, 2.79, 6.52], [1.97, 5.57, 6.52], [-1.97, 1.39, 8.49], [-1.97, 4.18, 8.49], [-0.0, 5.57, 8.49], [-0.0, 8.36, 8.49], [-3.94, 4.18, 10.46], [-0.0, 6.97, 10.46], [-1.97, 2.79, 10.46], [1.97, 5.57, 10.46], [1.97, 6.97, 12.43], [-1.97, 4.18, 12.43], [-0.0, 5.57, 12.43], [-3.94, 2.79, 12.43], [-3.94, 4.18, 14.4], [-0.0, 6.97, 14.4], [-1.97, 2.79, 14.4], [1.97, 5.57, 14.4], [1.97, 6.97, 16.37], [-1.97, 4.18, 16.37], [-0.0, 5.57, 16.37], [-0.0, 8.36, 16.37], [-3.56, 6.03, 29.48], [-5.86, 5.57, 28.06], [-3.56, 6.03, 26.69], [-5.86, 5.57, 25.27], [-3.56, 6.03, 23.85], [-1.26, 6.5, 22.48], [-3.56, 6.03, 21.06], [-5.86, 5.57, 19.63], [-3.56, 6.03, 18.26], [-0.93, 4.18, 29.48], [-3.23, 3.71, 28.06], [-0.93, 4.18, 26.69], [-3.23, 3.71, 25.27], [-0.93, 4.18, 23.85], [1.37, 4.64, 22.48], [-0.93, 4.18, 21.06], [-3.23, 3.71, 19.63], [-0.93, 4.18, 18.26], [-6.19, 7.89, 29.48], [-0.6, 1.85, 28.06], [-6.19, 7.89, 26.69], [-0.6, 1.85, 25.27], [-6.19, 7.89, 23.85], [-3.89, 8.36, 22.48], [-6.19, 7.89, 21.06], [-0.6, 1.85, 19.63], [-6.19, 7.89, 18.26], [-1.59, 8.82, 29.48], [-3.89, 8.36, 28.06], [-1.59, 8.82, 26.69], [-3.89, 8.36, 25.27], [-1.59, 8.82, 23.85], [-3.23, 3.71, 22.48], [-1.59, 8.82, 21.06], [-3.89, 8.36, 19.63], [-1.59, 8.82, 18.26], [1.04, 6.96, 29.48], [-1.26, 6.5, 28.06], [1.04, 6.96, 26.69], [-1.26, 6.5, 25.27], [1.04, 6.96, 23.85], [-0.6, 1.85, 22.48], [1.04, 6.96, 21.06], [-1.26, 6.5, 19.63], [1.04, 6.96, 18.26], [-4.22, 10.68, 29.48], [1.37, 4.64, 28.06], [-4.22, 10.68, 26.69], [1.37, 4.64, 25.27], [-4.22, 10.68, 23.85], [-5.86, 5.57, 22.48], [-4.22, 10.68, 21.06], [1.37, 4.64, 19.63], [-4.22, 10.68, 18.26]], "relaxed_positions_A": [[-3.94, 9.75, 6.52], [-3.94, 6.97, 6.52], [-1.97, 8.36, 6.52], [-1.97, 5.57, 6.52], [-1.97, 6.97, 8.49], [-1.97, 9.75, 8.49], [-3.94, 5.57, 8.49], [-3.94, 8.36, 8.49], [-3.94, 9.75, 10.46], [-3.94, 6.97, 10.46], [-1.97, 8.36, 10.46], [-1.97, 5.57, 10.46], [-1.97, 6.96, 12.44], [-1.97, 9.74, 12.43], [-3.94, 5.58, 12.42], [-3.94, 8.36, 12.43], [-3.94, 9.74, 14.41], [-3.94, 6.98, 14.41], [-1.98, 8.33, 14.43], [-1.97, 5.57, 14.43], [-1.98, 6.98, 16.53], [-2.03, 9.79, 16.36], [-3.97, 5.49, 16.26], [-3.94, 8.35, 16.49], [0.0, 4.18, 6.52], [0.0, 1.39, 6.52], [1.97, 2.79, 6.52], [-5.91, 5.57, 6.52], [-5.91, 6.97, 8.49], [1.97, 4.18, 8.49], [0.0, 0.0, 8.49], [0.0, 2.79, 8.49], [0.0, 4.18, 10.46], [0.0, 1.39, 10.46], [1.97, 2.79, 10.46], [-5.91, 5.57, 10.46], [-5.92, 6.98, 12.44], [1.97, 4.18, 12.44], [0.0, -0.01, 12.42], [-0.0, 2.8, 12.41], [-0.0, 4.2, 14.4], [0.01, 1.42, 14.34], [1.98, 2.82, 14.43], [-5.91, 5.57, 14.35], [-5.86, 6.92, 16.34], [1.99, 4.16, 16.56], [0.01, 0.08, 16.26], [0.03, 2.78, 16.28], [-3.94, 4.18, 6.52], [0.0, 6.97, 6.52], [-1.97, 2.79, 6.52], [1.97, 5.57, 6.52], [-1.97, 1.39, 8.49], [-1.97, 4.18, 8.49], [0.0, 5.57, 8.49], [0.0, 8.36, 8.49], [-3.94, 4.18, 10.46], [0.0, 6.97, 10.46], [-1.97, 2.79, 10.46], [1.97, 5.57, 10.46], [1.97, 6.96, 12.42], [-1.97, 4.19, 12.42], [-0.0, 5.57, 12.42], [-3.94, 2.77, 12.41], [-3.95, 4.15, 14.35], [0.01, 6.94, 14.4], [-1.97, 2.79, 14.36], [1.97, 5.57, 14.43], [1.99, 7.04, 16.34], [-1.99, 4.1, 16.37], [0.0, 5.57, 16.45], [-0.02, 8.36, 16.28], [-3.56, 6.01, 29.54], [-5.86, 5.55, 28.12], [-3.56, 6.01, 26.75], [-5.86, 5.55, 25.33], [-3.56, 6.01, 23.91], [-1.25, 6.46, 22.51], [-3.56, 6.0, 21.16], [-5.86, 5.55, 19.51], [-3.46, 6.36, 18.48], [-0.94, 4.15, 29.54], [-3.23, 3.69, 28.12], [-0.94, 4.15, 26.75], [-3.23, 3.69, 25.33], [-0.94, 4.15, 23.91], [1.35, 4.63, 22.51], [-0.96, 4.08, 21.12], [-3.3, 3.83, 19.58], [-0.91, 3.97, 18.43], [-6.19, 7.87, 29.54], [-0.61, 1.83, 28.12], [-6.19, 7.87, 26.75], [-0.61, 1.83, 25.33], [-6.19, 7.87, 23.91], [-3.89, 8.33, 22.56], [-6.23, 7.87, 21.12], [-0.54, 1.69, 19.58], [-6.02, 8.05, 18.38], [-1.59, 8.8, 29.54], [-3.89, 8.33, 28.12], [-1.59, 8.8, 26.75], [-3.89, 8.33, 25.33], [-1.59, 8.8, 23.91], [-3.24, 3.7, 22.55], [-1.56, 8.81, 21.12], [-3.89, 8.33, 19.87], [-1.78, 8.63, 18.38], [1.03, 6.94, 29.54], [-1.26, 6.48, 28.12], [1.03, 6.94, 26.75], [-1.26, 6.48, 25.33], [1.03, 6.94, 23.91], [-0.6, 1.82, 22.55], [1.06, 7.02, 21.13], [-1.21, 6.4, 19.68], [1.01, 7.13, 18.43], [-4.22, 10.66, 29.54], [1.36, 4.62, 28.12], [-4.22, 10.66, 26.75], [1.36, 4.62, 25.33], [-4.22, 10.66, 23.91], [-5.86, 5.55, 22.52], [-4.21, 10.66, 21.16], [1.31, 4.7, 19.67], [-4.3, 10.29, 18.47]], "largest_force_eV_per_A": 0.054}, "run_times": ["structure search with the learned potential PET-MAD and D3 (126 atoms): 154 s on 16 vCPUs (AMD EPYC).", "r²SCAN+rVV10 relaxation of a slab in our DFT code, 4 runs (54 to 126 atoms): 39 to 3,640 s each on 16 vCPUs (AMD EPYC, Intel Xeon).", "r²SCAN+rVV10 single point of a slab in our DFT code (126 atoms): 564 s on 60 vCPUs (Intel Xeon).", "r²SCAN+rVV10 single point of a slab in our DFT code, 2 runs (54 to 72 atoms): 42 to 186 s each on 16 vCPUs (AMD EPYC, Intel Xeon)."]}